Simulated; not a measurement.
{"property": "core-level binding energies and their shifts (XPS)", "surface": "amorphous SiO₂ with 4.1 OH per nm²", "species": "What this step leaves on the surface.", "step": "Later ligand exchange, on amorphous SiO₂ with 4.1 OH per nm²: first SiMe₂(NMe₂)₂ binds at O–H and loses NMe₂ as HNMe₂; and in this step the grafted group loses NMe₂ as HNMe₂ to another O–H", "equation": "O–H* + O–SiMe₂(NMe₂)* → (O)₂SiMe₂* + HNMe₂", "notation": "A star marks what is bound to the surface. The atoms before a grafted atom count the surface's hydrogens that its ligands have taken, and it may be bonded to more. Me is methyl and NMe₂ is dimethylamido.", "molecules": ["SiMe₂(NMe₂)₂, bis(dimethylamino)dimethylsilane", "HNMe₂, dimethylamine"], "structure_from": "r²SCAN+rVV10 in our DFT code relaxed it, after a search with a learned potential. In that functional the step's energy is +0.24 eV, where a negative one is downhill. That doesn't show that the step occurs, and the product may have lower forms.", "series": ["Core levels after a step on several surfaces: first SiMe₂(NMe₂)₂ binds at X–H and loses NMe₂ as HNMe₂; and in this step the grafted group loses NMe₂ as HNMe₂ to another X–H, changing the surface", "Core levels after a step on amorphous SiO₂ with 4.1 OH per nm²: first SiMe₂L₂ binds at O–H and loses L as HL; and in this step the grafted group loses L as HL to another O–H, changing the ligand L", "Core levels after a step on amorphous SiO₂ with 4.1 OH per nm²: first a precursor of Si binds at O–H and loses NMe₂ as HNMe₂; and in this step the grafted group loses NMe₂ as HNMe₂ to another O–H, changing the rest of the precursor", "Core levels after a step on amorphous SiO₂ with 4.1 OH per nm²: SiMe₂(NMe₂)₂ loses one NMe₂ after another, the first as it arrives from the gas, changing the number of ligands already lost"], "slab": "The slab was cut from a glass that the learned potential PET-MAD-S 1.6 quenched from the melt, and that r²SCAN+rVV10 relaxed to zero stress. Its lower part is held, and the cut bonds there are capped with H or OH. That potential chose which silanols to condense, and annealed the top, and r²SCAN+rVV10 then chose among several forms. Here its cell has 60 O, 30 Si, 16 H and 2 C in all, on 1.45 nm², which makes 0.69 of the added species per nm². This is one patch of 1.5 nm² of one glass, whose sites differ from each other and from other patches'. It has strained small rings, and hollows about 5 Å deep. The clean face is metastable, as a rearranged form of a slab of 101 atoms lies about 1.6 eV lower in r²SCAN+rVV10.", "definition": "A binding energy is the energy that takes one electron out of that atom's core shell, with the other electrons relaxed and the nuclei held, as in the main line of an X-ray photoelectron spectrum (XPS). It counts from the clean face's vacuum level, with the substrate's own lines held where they are on the clean face, as spectra are aligned in practice. A measured spectrum counts from the sample's Fermi level, and so lies several eV lower, so it's the distances between the lines here, the substrate's included, that compare with one. A shift is this line less the other, so that a positive one is a higher binding energy. Its initial-state part is the change in the depth of the shell's Kohn–Sham level without a hole, and its final-state part is the rest, which is negative where the hole is better screened. Satellites, multiplets and vibrations are left out.", "method": "Plane-wave PAW DFT in VASP 6.6.1, in r²SCAN, HSE06 and PBEsol, all on that one structure, with a cutoff of 450 eV, real-space projectors, Gaussian smearing of 0.05 eV, the Γ point, and the Coulomb kernel cut off across the vacuum. The PAW files are O, Si_GW, H and C. Each energy is the difference of two self-consistent total energies, with and without the hole (ΔSCF). The hole is spherical and has no spin, and the rest of the core is frozen. The runs have no spin. The electron leaves the slab. Our own classical correction turns the thin slab, with a hole in every cell, into a thick solid with one hole. It treats the hole as a charge in a layered dielectric (after Komsa and Pasquarello, Phys. Rev. Lett. 110, 095505, 2013), whose permittivity is the slab's own answer to a field in r²SCAN. With a hole the bands' fillings are held, with few or no empty bands, so VASP's warnings of too few bands and of their order are expected. The energy is minimised until a step gains under 3 meV, or for at most 16 steps (twice, if those still gain over 30), in PBEsol from the ground state's orbitals, and then in each other functional from the last one's. That aims at the state which grows out of the ground state, though where the hole pulls an empty level down, electrons can drift into it. Charges are Bader's, from critic2, and count the hole's own. They're only a rough guide to a shift, since a hole makes its atom's basin swell, and the border between two atoms of one element moves easily. So a species' gain of Bader electrons overstates what the hole draws from the slab, most of all where its atom is bonded to the surface. A bond here is a distance within about 0.4 Å of the sum of two covalent radii. For H that is 0.3 Å, so a line's fragment may be named without an H that bridges to the surface.", "scale": "The calculation gives only differences, so each functional is made to match one measured line of each element, which no shift depends on: Si 2p3/2 at 107.1 eV in SiH4 gas (our estimate from the 107.3 eV that Ozaki et al., 2016 give for Si 2p, which we take for the doublet's centre); C 1s at 290.84 eV in CH4 gas (as given by Wang and Chong, 2025); O 1s at 539.9 eV in H2O gas (as given by Ozaki et al., 2016).", "known_errors": "Our lab check was on OH, water and small molecules on oxides, half of them on TiO₂. r²SCAN missed 14 measured shifts between two lines of one element in one sample by 0.30 eV on average, or 11% of their mean size (HSE06 by 0.31 eV and PBEsol by 0.29 eV), and by 1.1 at most, and had the right sign in 14 of the 14 of 0.2 eV or more. It missed 4 distances between lines of unlike elements by 0.34 eV on average, or 0.16% (HSE06 by 0.26 eV and PBEsol by 0.53 eV), and by 0.5 at most. That met our own marks. It had no case like this one, with such a species on this sort of substrate, so these values' errors may be larger. On the molecules by which we chose the PAW files, r²SCAN's shifts differed on average from those of all-electron PySCF, whose whole core relaxes, by 0.18 eV for Si (7%; 6 molecules; 0.11 eV in the final-state part alone), 0.05 eV for C (1%; 10 molecules; 0.03 eV in the final-state part alone) and 0.03 eV for O (2%; 8 molecules; 0.05 eV in the final-state part alone). In tests on a few insulators and semiconductors, a line moved by 0.03 eV on average and 0.16 at most with the holes twice as far apart, at the same coverage (21 holes, in PBEsol); by 0.03 eV on average and 0.10 at most with a thicker slab (9 holes, in PBEsol); by 0.01 eV on average and 0.08 at most with a finer k-mesh (15 holes, in PBEsol); by 0.03 eV on average and 0.13 at most with a cutoff of 600 eV and exact projectors (9 holes, in r²SCAN). Between our thin slabs of one compound, the distance of the substrate's own lines from each other varies by up to about 0.4 eV (0.7 in SrTiO₃). No shift of a surface species from a free molecule was checked against measurements, and such a one also has the error of the face's vacuum level. The lines are for this coverage, and include the field of the species in the other cells. In three PBEsol tests outside metals, a quarter of the coverage moved a line by 0.14 to 0.37 eV, or 14 to 27% of the species' change to the vacuum level. A line also depends on its structure: bonds 0.02 Å shorter moved one molecule's Hf 4f by 0.22 eV.", "substrate": {"about": "Its own lines are of a hole on one atom near the clean slab's middle, which is only 5 Å under its outermost atoms, moved by their initial-state shifts to the mean of that element's atoms there.", "binding_energy_eV": {"Si 2p3/2": {"r²SCAN": 108.86, "HSE06": 108.91, "PBEsol": 108.59}, "O 1s": {"r²SCAN": 538.2, "HSE06": 538.17, "PBEsol": 538.16}}, "standard_deviation_of_those_atoms'_levels_in_r²SCAN_eV": {"Si": 0.18, "O": 0.16}, "electronic_permittivity_in_the_slab's_middle_in_r²SCAN": 2.3, "change_of_the_vacuum_level_from_the_clean_face's_in_r²SCAN_eV": -0.29}, "lines": [{"line": "Si 2p3/2", "atom": "Si1", "which_is": "Si in C2H6Si, bonded to 2 C, and to 2 O of the surface", "atoms_like_it_with_itself": 1, "bond_lengths_ang": {"C": [1.84, 1.85], "surface O": [1.65, 1.68]}, "height_over_the_clean_face's_outermost_heavy_atom_ang": 0.6, "binding_energy_eV": {"r²SCAN": 107.66, "HSE06": 107.7, "PBEsol": 107.54}, "shifts": [{"from": "the substrate's own line", "eV": {"r²SCAN": -1.2, "HSE06": -1.21, "PBEsol": -1.05}, "initial-state_part_in_r²SCAN_eV": -1.17, "final-state_part_in_r²SCAN_eV": -0.03}, {"from": "free SiMe2(NMe2)2's Si bonded to 2 N and 2 C", "eV": {"r²SCAN": 1.72, "HSE06": 1.73, "PBEsol": 1.64}, "initial-state_part_in_r²SCAN_eV": 1.98, "final-state_part_in_r²SCAN_eV": -0.26}], "in_r²SCAN": {"bader_charge_without_and_with_the_hole_e": [3.0, 2.57], "species'_gain_of_bader_electrons_with_the_hole": 0.38, "correction_for_the_hole's_images_already_included_eV": 2.44}}, {"line": "C 1s", "atom": "C2", "which_is": "C in C2H6Si, bonded to 3 H and Si", "atoms_like_it_with_itself": 2, "bond_lengths_ang": {"H": [1.09, 1.09, 1.09], "Si": [1.85]}, "height_over_the_clean_face's_outermost_heavy_atom_ang": 1.9, "binding_energy_eV": {"r²SCAN": 290.11, "HSE06": 290.15, "PBEsol": 290.12}, "shifts": [{"from": "free SiMe2(NMe2)2's C bonded to 3 H and Si", "eV": {"r²SCAN": 0.53, "HSE06": 0.55, "PBEsol": 0.49}, "initial-state_part_in_r²SCAN_eV": 0.91, "final-state_part_in_r²SCAN_eV": -0.38}], "in_r²SCAN": {"bader_charge_without_and_with_the_hole_e": [-0.81, -1.41], "species'_gain_of_bader_electrons_with_the_hole": 0.11, "range_of_the_like_atoms'_initial-state_shifts_from_this_one_eV": [0.0, 0.22], "correction_for_the_hole's_images_already_included_eV": 2.55}}, {"line": "O 1s", "atom": "O3", "which_is": "surface O bonded to Si, and to Si of the species", "atoms_like_it_with_itself": 2, "bond_lengths_ang": {"Si": [1.62], "species Si": [1.65]}, "height_over_the_clean_face's_outermost_heavy_atom_ang": -0.3, "binding_energy_eV": {"r²SCAN": 537.98, "HSE06": 537.96, "PBEsol": 537.97}, "shifts": [{"from": "the substrate's own line", "eV": {"r²SCAN": -0.22, "HSE06": -0.21, "PBEsol": -0.19}, "initial-state_part_in_r²SCAN_eV": -0.3, "final-state_part_in_r²SCAN_eV": 0.08}], "in_r²SCAN": {"bader_charge_without_and_with_the_hole_e": [-1.62, -0.9], "range_of_the_like_atoms'_initial-state_shifts_from_this_one_eV": [0.0, 0.25], "correction_for_the_hole's_images_already_included_eV": 2.35}}], "agreement_of_the_functionals": {"shifts_whose_sign_they_agree_on": 4, "shifts_whose_sign_they_disagree_on": 0, "their_mean_span": "0.09 eV, or 10% of the shifts' mean size"}, "clean_face's_top_atoms'_binding_energies_in_r²SCAN_eV": ["O bonded to H and Si, 0.0 Å deep: 537.80", "O bonded to H and Si, 0.4 Å deep: 538.92", "Si bonded to 4 O, 1.7 Å deep: 108.88", "O bonded to 2 Si, 2.8 Å deep: 538.15"], "structure": {"about": "In Å, with z along the outward normal. The atoms with lines are numbered, and the rest of the species and the slab's nearest atoms follow.", "cell_ang": [[12.048, 0.0, 0.0], [-0.184, 12.041, 0.0], [0.0, 0.0, 23.0]], "atoms": ["Si1 0.00 0.00 0.00", "C2 -0.24 1.28 1.31", "O3 1.34 0.33 -0.90", "H -1.17 1.10 1.85", "H 0.58 1.26 2.03", "H -0.29 2.28 0.89", "C 0.16 -1.71 0.68", "H 1.14 -1.82 1.13", "H 0.02 -2.46 -0.10", "H -0.60 -1.90 1.44", "Si 1.44 1.56 -1.95", "O -1.26 0.10 -1.10", "H 1.62 -3.63 -0.50", "O -0.05 2.19 -2.12", "O -0.96 -4.06 -1.92", "O -2.54 -2.26 -0.67", "O 2.45 2.70 -1.37", "O 1.56 -4.41 -1.05", "H -2.29 -1.33 -0.81", "O 1.97 1.04 -3.41", "Si -1.48 1.40 -2.07", "Si 0.57 -4.42 -2.32", "Si -2.37 -3.22 -1.94", "O -2.62 2.32 -1.40", "O 0.97 -3.27 -3.39"]}, "run_times": ["the ground state of a slab in VASP, in PBEsol and then r²SCAN and then HSE06, with its answer to a field (108 atoms): 831 s on 16 vCPUs (AMD EPYC).", "a core hole of a slab in VASP, in PBEsol and then r²SCAN and then HSE06, 3 runs (108 atoms): 487 to 722 s each on 16 vCPUs (AMD EPYC)."]}